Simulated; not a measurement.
{"material": "amorphous Si₉₄Ti₆ oxynitride with 14% N", "family": "silicate, aluminate and oxynitride glasses", "design": {"Al": 0, "Mg": 0, "Sr": 0, "La": 0, "Y": 0, "Sc": 0, "Ta": 0, "Ti": 6, "nitrogen": 14}, "nominal_atomic_percent": {"Si": 32.76, "Ti": 2.09, "O": 56.03, "N": 9.12}, "method": "A learned potential (a NEP fitted to r²SCAN) cooled 16 melts of about 398 atoms from 4158 K at 7 K/ps in LAMMPS. Anions were kept from pairing in the melts, and any percentage of N in the name is of the anions. The densities and neighbours are the potential's, at 300 K, over the 16 that stayed amorphous. The mean coordination counts the anions around a cation, which lie within 2.1 Å of Si and 2.55 Å of Ti, or 0.1 Å more for nitrogen. The neighbours are counted in the same way. The rest are means over small cells, which the potential quenched faster. r²SCAN in the DFT code relaxed the atoms without spin, in a cell whose volume the potential had set, and HSE06 was run on the result. A gap lies between a cell's highest filled and lowest empty levels at Γ, so tail and defect states count. The formation energy is from the elements' crystals and O₂ and N₂ molecules, with no correction. The quench is many orders of magnitude faster than any real melt's, and the glass has no hydrogen or pores, so a deposited film may be denser or lighter. This composition may crystallise, unmix or lose nitrogen when it is really melted.", "check_against_measurements": {"summary": "This method's density was compared with 56 measurements on bulk silicate, aluminate and oxynitride glasses, of which 23 were new after the potential's last refit. It was 4% low on average and 11% low at worst, in the only glass with Ta, and a change between two glasses was off by 3.7% (root mean square). Only one glass had Ti, and every one with nitrogen also had Mg, Sr, Sc, Y or La. The number density is the same quantity over the known mean mass, so it has the same errors. No deposited film was compared, and nor was any gap, formation energy or coordination number.", "properties": {"density": {"bar": "met", "least_change_taken_as_resolved": "8%"}, "number density": {"bar": "met", "least_change_taken_as_resolved": "8%"}}}, "density_g_per_cm3": {"mean": 2.4, "standard_error": 0.013}, "atoms_per_nm3": {"mean": 70.712, "standard_error": 0.391}, "mean_coordination": {"mean": 4.023, "standard_error": 0.003}, "formation_energy_ev_per_atom": {"mean": -2.601, "standard_error": 0.016}, "r2scan_gap_ev": {"mean": 2.913, "standard_error": 0.478}, "hse06_gap_ev": {"mean": 4.085, "standard_error": 0.511}, "each_glass_density_g_per_cm3": [2.442, 2.364, 2.466, 2.413, 2.416, 2.345, 2.393, 2.379, 2.348, 2.397, 2.458, 2.312, 2.394, 2.45, 2.497, 2.333], "neighbours": {"Si": {"O": {"number": 3.243, "distance_angstrom": 1.629}, "N": {"number": 0.755, "distance_angstrom": 1.735}}, "Ti": {"O": {"number": 3.353, "distance_angstrom": 1.888}, "N": {"number": 1.053, "distance_angstrom": 1.989}}}, "small_cells": {"asked": 6, "relaxed": 6, "with_hse06": 6, "whose_relaxation_ended_early": 0, "with_crystalline_order": 0}, "run_times": ["a learned potential's quench at 7 K/ps in LAMMPS, 4 melts to a run, 4 runs (396 to 399 atoms): 4,044 to 4,147 s each on 4 vCPUs (AMD EPYC).", "a learned potential's quench of 6 small cells in LAMMPS (83 atoms): 198 s on 4 vCPUs (AMD EPYC).", "r²SCAN relaxation, 6 runs (78 to 83 atoms): 34 to 88 s each on 16 vCPUs (Intel Xeon).", "r²SCAN single point, 6 runs (78 to 83 atoms): 8 to 13 s each on 16 vCPUs (Intel Xeon).", "HSE06 single point, 6 runs (78 to 83 atoms): 18 to 32 s each on 16 vCPUs (Intel Xeon)."]}